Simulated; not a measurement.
{"formula": "CsCeSiS4", "space_group": "Pnma", "property": "lattice thermal conductivity", "of": {"temperature_K": 600}, "method": {"name": "the phonons' Boltzmann equation by relaxation times, with three-phonon and isotope scattering but none by spins, and wave-like tunnelling between branches, on forces from r²SCAN+rVV10", "program": "The DFT code and phono3py 4.13, with our own scripts for the force constants", "known_error": "In our tests near 300 K, some in PBEsol, crystals that were too anharmonic for this method or had imaginary modes came out at 0.3 to 4 times the measured value."}, "notes": ["The crystal is taken as perfectly ordered, and any mixing of its elements on one kind of site, as in a solid solution, would usually lower the conductivity, and greatly if their masses differ widely.", "The forces are those of the ferromagnetic state that was calculated, at 0 K. Heat that the spins carry is left out, and so is their scattering of phonons. That scattering would lower the lattice's part, above all where the spins are disordered. In our test at 300 K, MnF₂, MnO and MnTe, and NiO and Fe₂O₃ with a U, came out at 0.7 to 1.4 times their measured conductivities, but Cr₂O₃ at 3.4 times.", "An element's sites are numbered in the order in which the structure lists them.", "The remaining notes are on the crystal's structure and ground state.", "r²SCAN leaves the 4f electron of trivalent Ce at the Fermi level, which can make an insulator a metal. A partly filled 4f shell has several states in r²SCAN, and a calculation can end in one that is up to 0.1 eV per atom above the lowest.", "r²SCAN+rVV10 can choose the wrong magnetic order, or give one to a crystal that really has none."], "caution": "Some of these results are doubtful; see the notes after them.", "structure": {"cell": {"a": 17.785, "b": 6.665, "c": 6.46}, "sites": [["Cs", "4c", 0.217, 0.25, 0.0082], ["Ce", "4c", 0.4769, 0.25, 0.2118], ["Si", "4c", 0.4124, 0.25, 0.7152], ["S", "4c", 0.0283, 0.25, 0.8676], ["S", "4c", 0.3421, 0.25, 0.4539], ["S", "8d", 0.1056, 0.4988, 0.4114]], "relaxed_in": "r²SCAN+rVV10", "starting_structure": "a calculated one from the Materials Project"}, "values": {"conductivity_W_per_m_K": null}, "ground_state": {"method": "r²SCAN+rVV10", "program": "dft", "energy_above_hull_meV_per_atom": 0, "magnetic_order": "ferromagnetic", "kind_of_order_is_decided_in_this_method": false}, "notes_on_the_results": {"notes": ["The conductivity isn't settled, since the fitted force constants give imaginary phonons, among them one of 60i cm⁻¹ at Γ, moving the atoms mostly along b, with 70% of its kinetic energy on S (58% on S1 and 11% on S3) and 27% on Ce, so the crystal is probably unstable at 0 K in this method.", "With the imaginary modes simply left out, phono3py gives 0.36 W/(m K) at 600 K, as a mean over directions, with principal values from 0.27 to 0.44. That is by relaxation times and tunnelling, and without four-phonon scattering. It may be far off, and counts as no value. In our test in DFT, five real crystals with modes of up to 110i cm⁻¹ came out at 0.3 to 1.9 times their measured conductivities.", "Its stability wasn't tested further by a spectrum from frozen waves.", "The remaining notes are on the crystal's structure and ground state.", "The magnetic order is undecided, since the lowest states are too close to rank with confidence.", "Beside the open 4f shell of trivalent Ce, the gap in r²SCAN+rVV10 usually opens at the 4f levels, and one of this size was typically a third of HSE06's in our tests."]}, "run_times": {"this_property": ["Drawing of randomly displaced supercells: 2 s on 4 vCPUs (AMD EPYC).", "r²SCAN+rVV10 single point, 54 runs (spin-polarised): from 81 s (112 atoms, 2 k-points) to 21 min (140 atoms, 4 k-points) on 16 vCPUs, summing to 4.2 h.", "PBEsol+U single point, 2 runs (28 atoms, 12 k-points, spin-polarised): 60 to 85 s each on 4 vCPUs (AMD EPYC).", "PBEsol+U single point (28 atoms, 60 k-points, spin-polarised): 58 s on 16 vCPUs (AMD EPYC).", "PBEsol+U search for the lowest filling of the orbitals (28 atoms, 9 k-points, spin-polarised, light settings): 40 s on 4 vCPUs (AMD EPYC).", "PBEsol+U relaxation (28 atoms, 12 k-points, spin-polarised, 9 steps): 2.0 min on 16 vCPUs (AMD EPYC).", "PBEsol+U single point with band energies, 3 runs (28 atoms, 60 k-points, spin-polarised): from 59 s (bands at 7 k-points) to 72 s (bands at 36 k-points) on 16 vCPUs (AMD EPYC), summing to 3.3 min.", "PBEsol+U DFPT permittivity and Born charges with their ground state (28 atoms, 18 k-points, 4×4×4 k-mesh for the field's response in a reduced basis, spin-polarised): 8.0 min on 16 vCPUs (AMD EPYC).", "phono3py, harmonic phonons, after a fit of force constants to given forces (28 atoms, 189 q-points): 89 s on 16 vCPUs (Intel Xeon).", "phono3py, phonon Boltzmann transport by relaxation times with three-phonon scattering, after a fit of force constants to given forces (28 atoms, 189 q-points): 2.8 min on 16 vCPUs (AMD EPYC).", "Together these used 72 vCPU-hours."]}}